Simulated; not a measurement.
{"series": "Crystals in P6/mmm with 2 B, 1 Lu and 3 X in the primitive cell: Hall coefficients", "what_changes": "the element X, and at times its site or the structure's type", "about": "These values are gathered from the members' own records, and the series may have further members that aren't given here. A pair of members is compared in the methods that have both. The methods disagree on it if two put it in opposite orders, each by more than any stated margin, and it's otherwise too close to tell if one is within that margin. Signs are counted likewise. A percentage is null where the mean size is within the margin. Agreement between methods doesn't show that they're right.", "quantities": [{"quantity": "the mean weak-field Hall coefficient at 295 K, for equal mean free paths, in 1e-10 m³/C", "methods_and_checks": ["Plane-wave PAW DFT, on perfect crystals at zero pressure, some of which may really be disordered, or stable only at another pressure or temperature. The main method is r²SCAN. Every method takes the main one's 0 K lattice. The transport is semiclassical, and the scattering isn't calculated: all states are assumed to have equal paths. The mean is a third of the Hall tensor's trace, and is negative for electrons. Our Hall coefficients missed their lab check, which was fixed beforehand for equal paths. In 15 nonmagnetic compounds at room temperature, two of them silicides and none an aluminide, the main method's differed from the measured ones by a median 59%, with one sign wrong, and 5 of 14 elements' signs were wrong too. For equal times the compounds' differed by 57%, with no sign wrong. With the phonons' own scattering they differed by 39%, with no sign wrong, in the 14 that gave a value. Most of the measurements are of films or were read off figures, and three doubtful ones were left out. Other studies of three of our worst misses, which we looked for only afterwards, differ from those used by up to tenfold and lie nearer to ours, so these figures may overstate our errors up to twofold."], "members": [{"member": "LuRu3B2 (P6/mmm)", "note": "In HSE06 the program warned of a possible lower state, with a gap or unpaired spins, though true metals can get that warning too. None was searched for. In r²SCAN its bands' parts of the mean Hall coefficient for equal paths nearly cancel, so unequal scattering could change even its sign.", "r²SCAN": 0.699, "PBEsol": 0.698, "LAK": 0.741, "HSE06": 1.35, "r²SCAN with spin–orbit coupling": 0.574}, {"member": "LuRh3B2 (P6/mmm)", "note": "At 0 K, finer settings move r²SCAN's Hall tensor for equal paths by over 5% of its largest component. In r²SCAN its bands' parts of the mean Hall coefficient for equal paths nearly cancel, so unequal scattering could change even its sign. In r²SCAN its ρλ differs 5.5-fold between directions, so a polycrystal's Hall coefficient can lie far from this mean.", "r²SCAN": 1.59, "PBEsol": 1.32, "LAK": 2.02, "HSE06": 4.75, "r²SCAN with spin–orbit coupling": 1.39}, {"member": "LuOs3B2 (P6/mmm)", "note": "In HSE06 the program warned of a possible lower state, with a gap or unpaired spins, though true metals can get that warning too. None was searched for. In r²SCAN its bands' parts of the mean Hall coefficient for equal paths nearly cancel, so unequal scattering could change even its sign. In PBEsol and HSE06 the Hall tensor's terms change sharply with energy, which our row of energies may not resolve, so at 295 K it may be 10% off or more.", "r²SCAN": 0.136, "PBEsol": 0.332, "LAK": 0.72, "HSE06": -0.182, "r²SCAN with spin–orbit coupling": 0.907}, {"member": "LuIr3B2 (P6/mmm)", "note": "The mean Hall coefficient's sign depends on the scattering: r²SCAN's for equal paths is the opposite of that for equal times, and so may be wrong. In r²SCAN its bands' parts of the mean Hall coefficient for equal paths nearly cancel, so unequal scattering could change even its sign. In r²SCAN its ρλ differs 2.8-fold between directions, so a polycrystal's Hall coefficient can lie far from this mean.", "r²SCAN": -0.73, "PBEsol": -1.56, "LAK": 0.019, "HSE06": 0.832, "r²SCAN with spin–orbit coupling": 0.217}], "agreement": {"margin": 0.05, "all methods": {"on_each_member's_sign": {"agree": 2, "disagree": 2}, "on_each_pair's_order": {"agree": 4, "disagree": 2}}, "PBEsol against r²SCAN": {"on_each_member's_sign": {"agree": 4, "disagree": 0}, "on_each_pair's_order": {"agree": 6, "disagree": 0}, "mean_difference": -0.226, "mean_absolute_difference_as_percent_of_the_mean_size": 41.1, "mean_absolute_difference_in_changes_between_members_as_percent_of_their_mean_size": 44.5}, "LAK against r²SCAN": {"on_each_member's_sign": {"agree": 3, "disagree": 0, "too_close_to_tell": 1}, "on_each_pair's_order": {"agree": 5, "disagree": 0, "too_close_to_tell": 1}, "mean_difference": 0.451, "mean_absolute_difference_as_percent_of_the_mean_size": 57.2, "mean_absolute_difference_in_changes_between_members_as_percent_of_their_mean_size": 30.2}, "HSE06 against r²SCAN": {"on_each_member's_sign": {"agree": 2, "disagree": 2}, "on_each_pair's_order": {"agree": 5, "disagree": 1}, "mean_difference": 1.26, "mean_absolute_difference_as_percent_of_the_mean_size": 180.4, "mean_absolute_difference_in_changes_between_members_as_percent_of_their_mean_size": 150.8}, "r²SCAN with spin–orbit coupling against r²SCAN": {"on_each_member's_sign": {"agree": 3, "disagree": 1}, "on_each_pair's_order": {"agree": 5, "disagree": 1}, "mean_difference": 0.348, "mean_absolute_difference_as_percent_of_the_mean_size": 64.8, "mean_absolute_difference_in_changes_between_members_as_percent_of_their_mean_size": 57.6}}}, {"quantity": "the mean weak-field Hall coefficient at 295 K, for equal relaxation times, in 1e-10 m³/C", "methods_and_checks": ["Plane-wave PAW DFT, on perfect crystals at zero pressure, some of which may really be disordered, or stable only at another pressure or temperature. The main method is r²SCAN. Every method takes the main one's 0 K lattice. The transport is semiclassical, and the scattering isn't calculated: all states are assumed to have equal times. The mean is a third of the Hall tensor's trace, and is negative for electrons. Our Hall coefficients missed their lab check, which was fixed beforehand for equal paths. In 15 nonmagnetic compounds at room temperature, two of them silicides and none an aluminide, the main method's differed from the measured ones by a median 59%, with one sign wrong, and 5 of 14 elements' signs were wrong too. For equal times the compounds' differed by 57%, with no sign wrong. With the phonons' own scattering they differed by 39%, with no sign wrong, in the 14 that gave a value. Most of the measurements are of films or were read off figures, and three doubtful ones were left out. Other studies of three of our worst misses, which we looked for only afterwards, differ from those used by up to tenfold and lie nearer to ours, so these figures may overstate our errors up to twofold."], "members": [{"member": "LuRu3B2 (P6/mmm)", "note": "In HSE06 the program warned of a possible lower state, with a gap or unpaired spins, though true metals can get that warning too. None was searched for. In r²SCAN its bands' parts of the mean Hall coefficient for equal paths nearly cancel, so unequal scattering could change even its sign.", "r²SCAN": 2.16, "PBEsol": 2.22, "LAK": 2.19, "HSE06": 1.75, "r²SCAN with spin–orbit coupling": 1.98}, {"member": "LuRh3B2 (P6/mmm)", "note": "At 0 K, finer settings move r²SCAN's Hall tensor for equal paths by over 5% of its largest component. In r²SCAN its bands' parts of the mean Hall coefficient for equal paths nearly cancel, so unequal scattering could change even its sign. In r²SCAN its ρλ differs 5.5-fold between directions, so a polycrystal's Hall coefficient can lie far from this mean.", "r²SCAN": 1.36, "PBEsol": 1.06, "LAK": 1.9, "HSE06": 4.04, "r²SCAN with spin–orbit coupling": 1.46}, {"member": "LuOs3B2 (P6/mmm)", "note": "In HSE06 the program warned of a possible lower state, with a gap or unpaired spins, though true metals can get that warning too. None was searched for. In r²SCAN its bands' parts of the mean Hall coefficient for equal paths nearly cancel, so unequal scattering could change even its sign. In PBEsol and HSE06 the Hall tensor's terms change sharply with energy, which our row of energies may not resolve, so at 295 K it may be 10% off or more.", "r²SCAN": 1.99, "PBEsol": 2.34, "LAK": 2.04, "HSE06": 1.65, "r²SCAN with spin–orbit coupling": 0.941}, {"member": "LuIr3B2 (P6/mmm)", "note": "The mean Hall coefficient's sign depends on the scattering: r²SCAN's for equal paths is the opposite of that for equal times, and so may be wrong. In r²SCAN its bands' parts of the mean Hall coefficient for equal paths nearly cancel, so unequal scattering could change even its sign. In r²SCAN its ρλ differs 2.8-fold between directions, so a polycrystal's Hall coefficient can lie far from this mean.", "r²SCAN": 0.086, "PBEsol": -0.565, "LAK": 0.456, "HSE06": 2.83, "r²SCAN with spin–orbit coupling": 2.59}], "agreement": {"margin": 0.05, "all methods": {"on_each_member's_sign": {"agree": 3, "disagree": 1}, "on_each_pair's_order": {"agree": 0, "disagree": 6}}, "PBEsol against r²SCAN": {"on_each_member's_sign": {"agree": 3, "disagree": 1}, "on_each_pair's_order": {"agree": 5, "disagree": 1}, "mean_difference": -0.135, "mean_absolute_difference_as_percent_of_the_mean_size": 24.3, "mean_absolute_difference_in_changes_between_members_as_percent_of_their_mean_size": 49.1}, "LAK against r²SCAN": {"on_each_member's_sign": {"agree": 4, "disagree": 0}, "on_each_pair's_order": {"agree": 6, "disagree": 0}, "mean_difference": 0.247, "mean_absolute_difference_as_percent_of_the_mean_size": 17.7, "mean_absolute_difference_in_changes_between_members_as_percent_of_their_mean_size": 27.0}, "HSE06 against r²SCAN": {"on_each_member's_sign": {"agree": 4, "disagree": 0}, "on_each_pair's_order": {"agree": 2, "disagree": 4}, "mean_difference": 1.17, "mean_absolute_difference_as_percent_of_the_mean_size": 110.3, "mean_absolute_difference_in_changes_between_members_as_percent_of_their_mean_size": 182.2}, "r²SCAN with spin–orbit coupling against r²SCAN": {"on_each_member's_sign": {"agree": 4, "disagree": 0}, "on_each_pair's_order": {"agree": 2, "disagree": 4}, "mean_difference": 0.344, "mean_absolute_difference_as_percent_of_the_mean_size": 68.5, "mean_absolute_difference_in_changes_between_members_as_percent_of_their_mean_size": 159.6}}}, {"quantity": "the transverse magnetoresistance at 295 K, in 10 T and for a path of 10 nm, in %", "methods_and_checks": ["Plane-wave PAW DFT, on perfect crystals at zero pressure, some of which may really be disordered, or stable only at another pressure or temperature. The main method is r²SCAN. Every method takes the main one's 0 K lattice. The transport is semiclassical, and the scattering isn't calculated: all states are assumed to have equal paths. It's a mean over three axes at right angles, and has no lab check."], "members": [{"member": "LuRu3B2 (P6/mmm)", "note": "In HSE06 the program warned of a possible lower state, with a gap or unpaired spins, though true metals can get that warning too. None was searched for.", "r²SCAN": 1.6, "PBEsol": 1.7, "LAK": 1.5, "HSE06": 1.0, "r²SCAN with spin–orbit coupling": 1.5}, {"member": "LuRh3B2 (P6/mmm)", "r²SCAN": 1.5, "PBEsol": 1.5, "LAK": 1.6, "HSE06": 1.7, "r²SCAN with spin–orbit coupling": 1.4}, {"member": "LuOs3B2 (P6/mmm)", "note": "In HSE06 the program warned of a possible lower state, with a gap or unpaired spins, though true metals can get that warning too. None was searched for.", "r²SCAN": 2.4, "PBEsol": 2.2, "LAK": 2.6, "HSE06": 2.2, "r²SCAN with spin–orbit coupling": 1.8}, {"member": "LuIr3B2 (P6/mmm)", "r²SCAN": 2.0, "PBEsol": 2.0, "LAK": 1.8, "HSE06": 1.6, "r²SCAN with spin–orbit coupling": 1.9}], "agreement": {"margin": 0.01, "all methods": {"on_each_member's_sign": {"agree": 4, "disagree": 0}, "on_each_pair's_order": {"agree": 3, "disagree": 3}}, "PBEsol against r²SCAN": {"on_each_member's_sign": {"agree": 4, "disagree": 0}, "on_each_pair's_order": {"agree": 6, "disagree": 0}, "mean_difference": -0.025, "mean_absolute_difference_as_percent_of_the_mean_size": 4.0, "mean_absolute_difference_in_changes_between_members_as_percent_of_their_mean_size": 29.0}, "LAK against r²SCAN": {"on_each_member's_sign": {"agree": 4, "disagree": 0}, "on_each_pair's_order": {"agree": 5, "disagree": 1}, "mean_difference": 0.0, "mean_absolute_difference_as_percent_of_the_mean_size": 8.0, "mean_absolute_difference_in_changes_between_members_as_percent_of_their_mean_size": 45.2}, "HSE06 against r²SCAN": {"on_each_member's_sign": {"agree": 4, "disagree": 0}, "on_each_pair's_order": {"agree": 4, "disagree": 2}, "mean_difference": -0.25, "mean_absolute_difference_as_percent_of_the_mean_size": 18.7, "mean_absolute_difference_in_changes_between_members_as_percent_of_their_mean_size": 83.9}, "r²SCAN with spin–orbit coupling against r²SCAN": {"on_each_member's_sign": {"agree": 4, "disagree": 0}, "on_each_pair's_order": {"agree": 5, "disagree": 1}, "mean_difference": -0.225, "mean_absolute_difference_as_percent_of_the_mean_size": 12.0, "mean_absolute_difference_in_changes_between_members_as_percent_of_their_mean_size": 48.4}}}]}